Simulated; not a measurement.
{"subject": "A step of wet etching: the Si–Cl bond of Si(SiH₃)₃–Cl, attacked in water by H₃O⁺ (hydrolysis), with 6 further water molecules", "context": "The cluster is a free molecule that stands for one site of silicon after a halogen's etch, with no lattice to hold it. The etchant is met in acid baths. Clusters and etchants are crossed systematically, so this needn't be a workable etch, and one step's rate isn't a film's etch rate.", "cluster_smiles": "[SiH3][Si:1]([SiH3])([SiH3])[Cl:2]", "etchant_smiles": "[OH3+:3]", "numbered_atoms": "1 is the centre, 2 leaves it, and 3 or an atom like it attacks. Protons on N, O, S and halogens are free to move, so the names are of the starting forms.", "total_charge": 1, "method": {"search": "A learned potential (OrbMol-v2), with a correction for the solvent that we fitted to DFT, searched at random for the complexes, intermediates and saddles, with protons passing directly or by way of the other molecules. It kept only paths on which the named etchant breaks the named bond, though a water may bind the centre too, and which leave the cluster's other bonds whole. So an attack by another of the molecules, on another bond or on a capping group may be faster. Most of that search ran on a quicker network that we taught to copy the potential, which then refined the lowest. All structures are closed shells, so no path by way of radicals, or of the solid's own electrons and holes, was searched.", "structures_and_vibrations": "B3LYP-D4 in PySCF, in a C-PCM continuum of water with SMD's radii (but at least 2 Å for metals), then converged the lowest candidates, followed each saddle downhill to both its ends by relaxations in short steps, and gave the vibrations, by differences of its forces. Its basis is def2-SVP on H to F, and def2-TZVP on heavier atoms without the main groups' f functions, with diffuse functions on N, chalcogens and halogens. Every structure, vibration and energy here is from DFT or beyond. ", "energies": "Final energies are single points by PySCF, in the def2-TZVPD basis with density fitting, in SMD's continuum of water at 25 °C, with SMD18's radii for Br and I and at least 2 Å for each metal. Elements past Kr have def2's scalar-relativistic core potentials, and there is no other relativity, no spin–orbit coupling and no counterpoise correction. The second continuum is C-PCM, with 1.2 times the van der Waals radii (1.32 Å for H, and at least 2.4 Å for metals) and no surface tensions. The values in a vacuum are on the same structures. There most ions with two or more negative charges don't bind their last electrons, which only the basis holds in. CCSD(T) is a composite estimate of its basis limit in a vacuum, with ωB97M-V's solvation energy added: Hartree–Fock in quadruple zeta, MP2's correlation extrapolated from triple and quadruple zeta (both by PySCF), and Psi4's DLPNO-CCSD(T) less its local MP2 in triple zeta, with its normal cut-offs, but for a tight one on pairs and looser ones on triples. The bases are jun-cc-pV(n+d)Z for H, B to F and Al to Cl, cc-pwCVnZ for the d block, and aug-cc-pwCVnZ less its highest diffuse shell for the heavier p block, with core potentials from Cu on. The d block's outer cores and the heavier p block's d shells are correlated, and other cores are frozen. On 14 small reactions of ours, the local approximation was 0.014 eV (0.6% of their mean size) from canonical CCSD(T) on average, and at most 0.04 eV (3%), and bound every complex a little too weakly.", "charges_and_bond_orders": "Charges, Wiberg's bond orders (both in intrinsic atomic orbitals) and frontier levels are ωB97M-V's in SMD. Atoms are numbered by their lines in that point's own structure, and angles are in degrees.", "free_energies": "A free energy adds to each method's energy the zero-point and thermal terms of a rigid rotor and harmonic oscillator, with Grimme's free-rotor entropy for soft modes, at 1 mol/L. Each state is the lowest arrangement that was found for it, with no symmetry number or entropy of conformers, so values are for one bond. Changes of conformer and of hydrogen bonds, the moves of protons away from an intermediate's centre or within the reactants' and products' complexes, and a metal's uptake of water are all taken to be fast.", "barriers_and_rates": "The barrier is the largest rise in free energy along the path, from the separate reactants, their complex, or any intermediate that is reached before that rise's top. B3LYP-D4, with estimated thermal terms, judges which minima off the path are so reached. But where such a minimum seemed deep enough to raise the barrier, and its way in lay within about 30 kJ/mol of that top, ωB97M-V at 25 °C settles it for all methods. Every method's barrier is along the path that is lowest by ωB97M-V, which needn't be its own lowest. Rates are Eyring's, with no tunnelling or recrossing. The continuum is that of pure water at 25 °C at every temperature, which is a rough stand-in for a hot or concentrated bath, and its own entropy is counted in the energy. Bringing molecules together costs a gas's entropy here, so a barrier from the separate reactants probably grows too fast with temperature, by roughly 15 kJ/mol in 100 K, and these rates give no reliable activation energy."}, "known_errors": "These calculations missed their check against measurements, in every method. On 31 measured rates of molecules in water, ωB97M-V's barriers are 13 kJ/mol (17%) off on average, which is over a hundredfold in rate. It orders 49 of 53 clearly different pairs of molecules' rates rightly, but its differences are about as far off as the measured ones are large. Against 19 etch rates of Si, Ge and their compounds, each taken as one site's barrier, it's 27 kJ/mol (30%) off, and orders only 16 of 21 clear pairs rightly, so it doesn't predict selectivities. Its 22 activation energies are 30 kJ/mol (51%) too low on average. No molecule tested an oxidation, fluoride's attack on Si, or any bond of Si or Ge but Si–O, and nothing tested HfO₂, ZrO₂, a low-k film or any III–V compound but AlN. H₃O⁺ has to stay beside the bond, and one of its own few waters attacks, so its barrier is probably higher than in a bath. Water's own path also runs in such a bath, so a barrier above water's doesn't mean that this etchant slows the step. In our own tests, three new searches in place of the one, with an earlier and less thorough way of following them up, moved 102 barriers by 4 kJ/mol (6%) on average, 13 of them by over 10, and by at most 26. Converging and vibrating the structures again in a triple-zeta basis on every atom moved 21 smaller cases' barriers by 1.2 kJ/mol (1.4%) on average, and by at most 4. The forces leave out the grid's response. Adding it, on a finer grid, moved 34 structures' free energies by 0.3 kJ/mol on average (0.4% of a typical barrier), and by at most 3.", "separate_reactants": {"about": "The zero of every level is the cluster alone at 1 mol/L, and the etchant together with its waters at 1 mol/L, each in the continuum. The etchant's waters are arranged as in a further search, for forms with fewer hydrogen bonds, whose softer vibrations lower the free energy. ", "cluster": {"centre": "Si2", "centre's_charge": 0.22, "centre's_neighbours": [{"atoms": "Si2–Cl5", "group": "Cl, which leaves", "length_ang": 2.128, "bond_order": 0.82, "charge": -0.38, "hydrogen_bonds_accepted": 0}, {"atoms": "Si2–Si1", "group": "SiH₃", "length_ang": 2.348, "bond_order": 0.97, "charge": 0.42, "angle_from_the_leaving_atom": 107}, {"atoms": "Si2–Si3", "group": "SiH₃", "length_ang": 2.348, "bond_order": 0.97, "charge": 0.41, "angle_from_the_leaving_atom": 106}, {"atoms": "Si2–Si4", "group": "SiH₃", "length_ang": 2.348, "bond_order": 0.97, "charge": 0.42, "angle_from_the_leaving_atom": 107}], "highest_filled_eV": -9.617, "lowest_empty_eV": 0.582}, "etchant_with_its_waters": {"molecules": "H₃O⁺ + 6 H₂O", "highest_filled_eV": -11.662, "imaginary_modes_counted_as_real_per_cm": ["61i", "9i"]}}, "mechanism": "direct: no adduct of the new group was found to lie on the path", "lowest_path_found": [{"point": "the reactants' complex", "molecules": "Si₄H₉Cl + H₃O⁺ + 6 H₂O", "energy_without_thermal_terms_by_ωB97M-V_kJ_per_mol": -47.9, "centre": "Si2", "centre's_charge": 0.23, "centre's_neighbours": [{"atoms": "Si2–Cl5", "group": "Cl, which leaves", "length_ang": 2.159, "bond_order": 0.77, "charge": -0.41, "hydrogen_bonds_accepted": 0}, {"atoms": "Si2–Si1", "group": "SiH₃", "length_ang": 2.351, "bond_order": 0.97, "charge": 0.42, "angle_from_the_leaving_atom": 105}, {"atoms": "Si2–Si3", "group": "SiH₃", "length_ang": 2.346, "bond_order": 0.97, "charge": 0.41, "angle_from_the_leaving_atom": 101}, {"atoms": "Si2–Si4", "group": "SiH₃", "length_ang": 2.35, "bond_order": 0.97, "charge": 0.42, "angle_from_the_leaving_atom": 105}]}, {"point": "saddle 1", "what": "Between the two ends of its descents, Si2–O10 forms, Si2–Cl5 breaks and H31 moves from O10 to O9.", "unstable_mode_per_cm": "619i", "that_mode_mostly_changes": ["O10–H31", "O9–H31"], "free_energy_at_25_C_kJ_per_mol": {"ωB97M-V": 52.0, "PBE0-D3(BJ)": 51.6, "r²SCAN-D4": 48.9, "LC-ωPBE-D3(BJ)": 54.1, "ωB97M-V in C-PCM": 64.0}, "energy_without_thermal_terms_by_ωB97M-V_kJ_per_mol": -23.6, "centre": "Si2", "centre's_charge": 0.35, "centre's_neighbours": [{"atoms": "Si2–Cl5", "group": "Cl, which leaves", "length_ang": 2.655, "bond_order": 0.28, "charge": -0.68, "hydrogen_bonds_accepted": 0}, {"atoms": "Si2–Si1", "group": "SiH₃", "length_ang": 2.34, "bond_order": 0.98, "charge": 0.41, "angle_from_the_leaving_atom": 81}, {"atoms": "Si2–Si3", "group": "SiH₃", "length_ang": 2.339, "bond_order": 0.97, "charge": 0.41, "angle_from_the_leaving_atom": 81}, {"atoms": "Si2–Si4", "group": "SiH₃", "length_ang": 2.339, "bond_order": 0.98, "charge": 0.42, "angle_from_the_leaving_atom": 81}, {"atoms": "Si2–O10", "group": "OH", "length_ang": 1.852, "bond_order": 0.47, "charge": -0.75, "hydrogen_bonds_accepted": 2, "angle_from_the_leaving_atom": 178}], "other_changing_bonds": [{"atoms": "O9–H31", "length_ang": 1.206, "bond_order": 0.42}, {"atoms": "O10–H31", "length_ang": 1.21, "bond_order": 0.42}], "other_imaginary_modes_counted_as_real_per_cm": ["7i"]}, {"point": "the products' complex", "molecules": "Si₄H₁₀O + Cl⁻ + 2 H₃O⁺ + 4 H₂O", "energy_without_thermal_terms_by_ωB97M-V_kJ_per_mol": -54.7, "centre": "Si2", "centre's_charge": 0.46, "centre's_neighbours": [{"atoms": "Si2–Cl5", "group": "Cl, which leaves", "length_ang": 4.173, "bond_order": 0, "charge": -0.7, "hydrogen_bonds_accepted": 3}, {"atoms": "Si2–Si1", "group": "SiH₃", "length_ang": 2.353, "bond_order": 0.96, "charge": 0.38}, {"atoms": "Si2–Si3", "group": "SiH₃", "length_ang": 2.348, "bond_order": 0.98, "charge": 0.4}, {"atoms": "Si2–Si4", "group": "SiH₃", "length_ang": 2.353, "bond_order": 0.96, "charge": 0.38}, {"atoms": "Si2–O10", "group": "OH", "length_ang": 1.7, "bond_order": 0.69, "charge": -0.83, "hydrogen_bonds_accepted": 2}]}], "barrier": {"range_over_the_methods_kJ_per_mol": 15.1, "that_range_as_percent_of_ωB97M-V's_barrier": 29, "by_ωB97M-V_it_runs": "from the separate reactants to saddle 1", "its_parts_by_ωB97M-V_kJ_per_mol": {"energy_in_a_vacuum": 141.4, "the_continuum": -165.0, "zero_point_energy": 9.4, "thermal_enthalpy": -6.8, "minus_T_times_entropy": 73.0}, "the_same_rise_by_the_structures'_B3LYP-D4_kJ_per_mol": 57.7}, "rates": [{"celsius": 25, "barrier_by_ωB97M-V_kJ_per_mol": 52.0, "log10_of_the_rate_per_second_with_1_mol_per_L_of_etchant": {"ωB97M-V": 3.7, "PBE0-D3(BJ)": 3.7, "r²SCAN-D4": 4.2, "LC-ωPBE-D3(BJ)": 3.3, "ωB97M-V in C-PCM": 1.6}, "log10_of_the_dilute_rate_constant_from_the_separate_reactants_by_ωB97M-V_L_per_mol_s": 3.7}, {"celsius": 80, "barrier_by_ωB97M-V_kJ_per_mol": 65.0, "log10_of_the_rate_per_second_with_1_mol_per_L_of_etchant": {"ωB97M-V": 3.2, "PBE0-D3(BJ)": 3.3, "r²SCAN-D4": 3.7, "LC-ωPBE-D3(BJ)": 2.9, "ωB97M-V in C-PCM": 1.5}}, {"celsius": 160, "barrier_by_ωB97M-V_kJ_per_mol": 83.9, "log10_of_the_rate_per_second_with_1_mol_per_L_of_etchant": {"ωB97M-V": 2.8, "PBE0-D3(BJ)": 2.9, "r²SCAN-D4": 3.2, "LC-ωPBE-D3(BJ)": 2.6, "ωB97M-V in C-PCM": 1.4}}], "net_reaction": {"about": "That bond's reaction with the neutral reagent, between separate molecules in the continuum with no explicit water, each at 1 mol/L but for water, which is pure. Against eight measured equilibria, ωB97M-V's net reactions are 28 kJ/mol (109%) too favourable for the four in which HF replaces a borate's OH, and 6 (47%) off on average for the rest.", "smiles": "O + [SiH3][Si]([SiH3])([SiH3])Cl >> Cl + O[Si]([SiH3])([SiH3])[SiH3]", "free_energy_at_25_C_kJ_per_mol": {"ωB97M-V": 22.1, "PBE0-D3(BJ)": 27.0, "r²SCAN-D4": 20.6, "LC-ωPBE-D3(BJ)": 23.1, "CCSD(T)": 24.1, "ωB97M-V in C-PCM": 15.8}, "energy_without_thermal_terms_by_ωB97M-V_kJ_per_mol": 36.6}, "other_saddles_or_held_points": {"about": "These are the structures' own B3LYP-D4 energies, with no thermal terms, above the reactants' complex. None is on the paths above.", "list": [{"between": ["the products' complex", "an adduct"], "is_a_saddle": true, "energy_kJ_per_mol": 10.0, "changing_bonds_ang": ["Si–Cl 2.72", "O–H 1.20", "O–H 1.22"]}, {"between": ["the reactants' complex", "an adduct"], "is_a_saddle": true, "energy_kJ_per_mol": 23.5, "changing_bonds_ang": ["Si–Cl 2.56", "Si–O 1.92", "O–H 1.21", "O–H 1.21"]}]}, "starts_in_the_search": 10760, "series": ["Si–Cl, with H or SiH₃ on the centre, in which what changes is the number of SiH₃ groups on the centre", "Si(SiH₃)₃–Cl with each etchant"], "structures_ang": {"the separate cluster": ["Si 0.657 1.879 1.065", "Si -0.379 0.236 -0.254", "Si 1.070 -0.647 -1.876", "Si -1.388 -1.443 1.040", "Cl -1.948 1.209 -1.313", "H -0.328 2.460 2.014", "H 1.196 2.957 0.197", "H 1.770 1.257 1.828", "H 1.616 0.451 -2.715", "H 2.188 -1.349 -1.195", "H 0.336 -1.608 -2.739", "H -2.103 -2.399 0.157", "H -0.334 -2.166 1.799", "H -2.352 -0.836 1.992"], "the reactants' complex": ["Si 3.318 -2.288 -0.135", "Si 0.986 -2.554 -0.263", "Si -0.109 -0.981 -1.616", "Si -0.081 -2.942 1.795", "Cl 0.704 -4.366 -1.402", "O 2.500 1.750 -0.274", "O -1.120 3.010 -2.085", "O -0.728 1.392 1.751", "O -3.224 1.362 -1.729", "O -2.959 0.176 0.783", "O 1.484 -0.212 1.332", "O 0.297 3.032 0.021", "H 3.989 -3.480 -0.718", "H 3.761 -2.136 1.274", "H 3.741 -1.089 -0.903", "H -1.471 -1.492 -1.922", "H 0.636 -0.836 -2.895", "H -0.220 0.340 -0.966", "H 0.886 -2.858 2.920", "H -1.159 -1.943 2.010", "H -0.693 -4.297 1.798", "H 0.677 0.304 1.571", "H 2.253 0.967 0.282", "H 2.648 1.398 -1.166", "H -1.904 2.404 -1.968", "H -0.284 3.030 -0.839", "H -1.569 0.960 1.449", "H -0.902 1.738 2.640", "H -3.242 0.658 -2.396", "H -1.490 3.884 -2.284", "H -3.759 0.300 1.319", "H -2.802 -0.783 0.786", "H 1.958 -0.350 2.166", "H -3.147 0.893 -0.867", "H 1.192 2.566 -0.180", "H -0.164 2.442 0.710"], "saddle 1": ["Si 2.367 2.151 0.535", "Si 2.016 -0.106 0.029", "Si 2.860 -1.687 1.533", "Si 1.871 -0.696 -2.229", "Cl 4.588 0.058 -0.605", "O -0.503 0.722 2.827", "O -3.372 0.343 -1.989", "O -1.410 1.514 -0.745", "O -0.782 -2.395 0.037", "O 0.210 -0.227 0.423", "O -2.047 2.568 1.459", "O -2.341 -2.248 -2.027", "H 2.782 2.906 -0.675", "H 1.119 2.785 1.051", "H 3.409 2.304 1.582", "H 1.759 -2.265 2.361", "H 3.839 -1.073 2.466", "H 3.515 -2.814 0.820", "H 2.371 0.403 -3.094", "H 0.456 -0.964 -2.621", "H 2.652 -1.927 -2.509", "H -1.571 1.959 2.074", "H 0.232 1.091 3.344", "H -0.937 0.086 3.418", "H -3.553 0.734 -2.860", "H -4.218 0.380 -1.511", "H -0.792 0.793 -0.415", "H -2.192 1.074 -1.218", "H -1.309 -2.683 0.801", "H -1.410 -2.344 -0.764", "H -0.309 -1.307 0.253", "H -0.035 0.070 1.346", "H -1.749 1.986 0.122", "H -2.987 2.496 1.692", "H -2.721 -1.340 -2.078", "H -1.810 -2.348 -2.832"], "the products' complex": ["Si 1.731 1.142 3.383", "Si 0.533 -0.591 2.335", "Si 1.919 -2.438 1.910", "Si -1.356 -1.209 3.596", "Cl -1.765 2.369 0.499", "O -1.156 -1.441 -1.100", "O -0.007 2.500 -1.950", "O 1.706 0.718 -1.272", "O 0.469 -0.966 -3.065", "O 0.044 -0.066 0.794", "O -2.922 0.293 -1.628", "O -1.234 1.102 -3.714", "H 0.860 2.327 3.599", "H 2.236 0.672 4.700", "H 2.886 1.548 2.540", "H 3.086 -2.024 1.087", "H 2.407 -3.000 3.196", "H 1.167 -3.490 1.176", "H -0.917 -1.707 4.927", "H -2.255 -0.041 3.793", "H -2.115 -2.283 2.904", "H -0.664 -1.016 -0.329", "H -1.938 -0.777 -1.311", "H -0.522 -1.374 -1.894", "H -0.618 2.536 -1.146", "H -0.523 2.023 -2.702", "H 2.616 0.960 -1.038", "H 1.277 0.384 -0.449", "H 0.935 -1.665 -3.550", "H 1.150 -0.455 -2.569", "H -0.543 0.741 0.752", "H 0.755 1.859 -1.692", "H -2.724 0.984 -0.954", "H -2.544 0.651 -2.461", "H -0.646 0.311 -3.744", "H -1.324 1.425 -4.624"]}, "run_times": ["search by a learned potential (OrbMol-v2) plus a model of solvation (36 atoms): 691 s on 32 vCPUs (AMD EPYC).", "convergence of saddles, with the descents to their ends, by B3LYP-D4 in C-PCM water, in PySCF, 5 runs (36 atoms): 693 to 2,006 s each on 16 vCPUs (AMD EPYC, Intel Xeon).", "relaxation of the lowest candidates by B3LYP-D4 in C-PCM water, in PySCF, 3 runs (36 atoms): 756 to 1,270 s each on 16 vCPUs (AMD EPYC).", "vibrations by B3LYP-D4 in C-PCM water, in PySCF, 3 runs (36 atoms): 1,256 to 1,684 s each on 32 vCPUs (AMD EPYC).", "def2-TZVPD single points in PySCF, in four functionals in SMD water, and in ωB97M-V also in C-PCM and a vacuum, 4 runs (36 atoms): 830 to 968 s each on 8 vCPUs (AMD EPYC).", "search by a learned potential (OrbMol-v2) plus a model of solvation, 3 runs (14 to 22 atoms): 21 to 898 s each on 16 vCPUs (AMD EPYC).", "relaxation of the lowest candidates by B3LYP-D4 in C-PCM water, in PySCF, 5 runs (2 to 22 atoms): 16 to 239 s each on 4 vCPUs (AMD EPYC).", "vibrations by B3LYP-D4 in C-PCM water, in PySCF, 3 runs (14 to 22 atoms): 125 to 265 s each on 16 vCPUs (AMD EPYC).", "search by a learned potential (OrbMol-v2) plus a model of solvation, 2 runs (2 to 3 atoms): 9 to 10 s each on 4 vCPUs (AMD EPYC).", "vibrations by B3LYP-D4 in C-PCM water, in PySCF, 2 runs (2 to 3 atoms): 7 s each on 4 vCPUs (AMD EPYC).", "def2-TZVPD single points in PySCF, in four functionals in SMD water, and in ωB97M-V also in C-PCM and a vacuum, 5 runs (2 to 22 atoms): 9 to 389 s each on 4 vCPUs (AMD EPYC, Intel Xeon)."]}